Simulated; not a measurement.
{"material": "amorphous Si₇₁Mg₂₉ oxide", "family": "silicate glasses and oxynitrides", "design": {"base": "Si", "second": "Mg", "second_percent": 29, "third": null, "third_percent": 0, "fourth": null, "fourth_percent": 0, "nitrogen": 0}, "nominal_atomic_percent": {"Mg": 10.7, "O": 63.1, "Si": 26.2}, "method": "One cell of this glass, which learned potentials quenched from the melt and DFT then relaxed. One cell's values scatter about the glass's. Springs kept the hot anions from pairing. So fast a quench leaves more disorder than a real glass has, and the composition may really crystallise or unmix. VASP then calculated the cells in r²SCAN+rVV10 at one k-point, without spin. A cell counts as relaxed if no force is over 0.15 eV/Å. A learned potential proposes how the ions follow a strain or a field, and directions in which it slides are pinned. That can leave one cell's modulus a fifth too high. The moduli are Voigt's averages, an upper bound. Neighbours are counted within 1.32 times the cation's usual distance to its three nearest anions, and their means are over the cations. The mean bond length averages each kind of bond's median. The formation energy is from the elements' crystals and molecules, whose runs had their own cutoff and k-meshes, with no correction. The electrons' responses are plain r²SCAN's. The spectrum is of independent electrons on a finer mesh, with the empty bands raised by HSE06's shift. Tauc's line is fitted where α is 30,000 to 200,000 per cm, and no gap is given where it ends well below the cells' lowest transitions. The index is at 633 nm, from ε∞ in a finite field, with that spectrum's dispersion.", "check_against_measurements": {"summary": "Against measurements on dense films and bulk glasses of oxides and oxynitrides, this method's mean error, and its root-mean-square error in a change, were: density 1% low and 5% (45 cases); Young's modulus 18% low and 21% (29 cases); index 1% high and 3% (34 cases); dielectric constant κ 3% low and 37% (76 cases); Tauc gap 13% low and 23% (31 cases, and 1 with no value). Over amorphous materials of all sorts, they were 1% high and 2% for 50 bond lengths, and 1% high and 13% for 53 coordination numbers. No formation energy or thermal conductivity was compared.", "properties": {"density": {"bar": "met", "least_change_taken_as_resolved": "12%"}, "Young's modulus": {"bar": "missed, with an error in a change of 21% (23% among films), against a bar of 11% and 64% for predicting no change", "least_change_taken_as_resolved": "26%"}, "refractive index": {"bar": "missed, with an error in a change of 4.1% among films, against a bar of 3.5% and 19% for predicting no change", "least_change_taken_as_resolved": "7%"}, "dielectric constant κ": {"bar": "missed, with an error in a change of 37% (45% among films), against a bar of 15% and 90% for predicting no change", "least_change_taken_as_resolved": "57%"}, "Tauc gap": {"bar": "missed, with an error in a change of 23%, against a bar of 9% and 39% for predicting no change", "least_change_taken_as_resolved": "26%"}, "mean bond length": {"bar": "missed, with an error in a change of 2.7% among films, against a bar of 2% and 22% for predicting no change", "least_change_taken_as_resolved": "4%"}, "mean coordination number": {"bar": "missed, with an error in a change of 13% (15% among films), against a bar of 10% and 69% for predicting no change", "least_change_taken_as_resolved": "17%"}}}, "atoms_in_the_cell": {"Mg": 11, "O": 63, "Si": 26}, "density_g_per_cm3": 2.546, "youngs_modulus_gpa": 82.165, "mean_coordination": 4.189, "mean_bond_length_angstrom": 1.758, "formation_energy_ev_per_atom": -2.965, "static_dielectric_constant": 5.671, "refractive_index": 1.54, "tauc_gap_ev": 6.239, "bulk_modulus_gpa": 51.778, "shear_modulus_gpa": 33.251, "electronic_dielectric_constant": 2.342, "hse06_gap_between_levels_at_gamma_ev": 5.805, "failures": [], "structure_from_the_learned_potential": {"cubic_cell_side_angstrom": 10.97, "positions_angstrom": {"Mg": [[5.023, 8.288, 1.03], [2.234, 7.512, 3.318], [6.579, 9.835, 6.755], [4.88, 4.984, 7.275], [2.255, 3.192, 6.95], [3.867, 2.95, 9.409], [7.903, 6.267, 6.201], [1.312, 4.634, 10.494], [0.466, 4.835, 2.238], [3.64, 7.55, 6.267], [5.322, 10.658, 9.74]], "O": [[10.672, 8.284, 6.321], [4.5, 9.789, 3.14], [5.038, 10.27, 0.659], [9.076, 5.733, 9.915], [5.41, 5.249, 0.861], [5.453, 7.214, 10.231], [8.998, 3.902, 5.568], [3.23, 7.703, 1.549], [5.057, 1.445, 9.103], [6.071, 0.849, 2.692], [10.221, 10.028, 4.244], [1.742, 5.563, 3.717], [9.961, 1.395, 5.412], [9.504, 5.666, 7.285], [1.146, 6.082, 0.95], [1.504, 1.226, 0.181], [8.158, 2.269, 3.657], [4.887, 4.659, 9.246], [6.524, 3.195, 1.819], [8.089, 3.397, 10.278], [8.186, 5.102, 1.268], [6.749, 3.1, 7.867], [3.156, 6.069, 10.469], [4.947, 9.137, 5.818], [9.083, 8.108, 2.891], [6.274, 9.261, 8.651], [3.126, 5.397, 6.154], [10.511, 4.075, 0.54], [1.714, 2.926, 2.27], [1.994, 2.335, 8.755], [1.136, 0.978, 4.033], [9.89, 7.809, 8.69], [8.052, 1.153, 8.896], [10.712, 3.245, 3.708], [6.658, 5.376, 3.289], [3.599, 1.158, 1.833], [4.812, 7.04, 7.727], [0.732, 8.384, 2.67], [8.042, 8.153, 6.661], [0.507, 3.82, 6.553], [6.532, 7.542, 1.887], [6.043, 0.742, 6.712], [4.284, 2.97, 7.195], [6.863, 8.949, 4.048], [1.682, 8.249, 10.352], [9.405, 3.216, 8.085], [1.921, 10.649, 9.126], [2.027, 8.521, 7.642], [10.169, 10.312, 1.724], [9.297, 10.161, 7.749], [0.951, 10.528, 6.169], [4.723, 7.256, 4.134], [8.968, 10.322, 10.411], [2.978, 3.34, 0.13], [8.308, 1.263, 1.258], [7.614, 9.824, 1.633], [0.585, 5.571, 8.978], [2.312, 3.214, 4.807], [3.932, 9.085, 9.305], [4.266, 4.725, 3.948], [2.161, 8.249, 5.166], [10.673, 0.979, 9.2], [6.118, 5.632, 5.772]], "Si": [[5.2, 8.085, 8.852], [2.526, 2.125, 1.07], [1.278, 1.109, 9.533], [2.242, 7.111, 0.43], [5.254, 8.866, 4.283], [2.304, 9.106, 9.145], [5.467, 5.747, 4.292], [5.539, 1.943, 7.593], [9.302, 0.15, 9.059], [8.795, 10.7, 0.999], [8.036, 2.767, 8.796], [1.193, 8.898, 6.256], [6.68, 4.811, 1.766], [9.435, 8.588, 7.342], [9.396, 2.679, 4.572], [4.798, 0.063, 2.063], [10.371, 9.143, 2.86], [9.995, 4.114, 6.893], [4.748, 5.702, 10.435], [7.265, 1.883, 2.348], [0.046, 0.216, 4.99], [10.135, 6.212, 8.802], [7.541, 8.513, 2.589], [2.801, 4.821, 4.668], [1.247, 2.544, 3.766], [9.054, 4.521, 0.021]]}}, "structure_relaxed_by_dft": {"cubic_cell_side_angstrom": 10.936, "positions_angstrom": {"Mg": [[5.012, 8.261, 1.043], [2.248, 7.488, 3.302], [6.562, 9.789, 6.725], [4.877, 4.963, 7.262], [2.238, 3.18, 6.927], [3.856, 2.939, 9.373], [7.871, 6.25, 6.174], [1.309, 4.618, 10.456], [0.451, 4.819, 2.232], [3.62, 7.501, 6.268], [5.357, 10.631, 9.718]], "O": [[10.641, 8.247, 6.281], [4.475, 9.75, 3.14], [5.028, 10.236, 0.659], [9.063, 5.737, 9.895], [5.375, 5.237, 0.883], [5.44, 7.19, 10.217], [8.951, 3.909, 5.549], [3.229, 7.668, 1.539], [5.043, 1.439, 9.07], [6.05, 0.838, 2.699], [10.172, 9.999, 4.24], [1.739, 5.547, 3.696], [9.931, 1.404, 5.414], [9.465, 5.665, 7.272], [1.121, 6.064, 0.941], [1.497, 1.234, 0.184], [8.131, 2.252, 3.643], [4.883, 4.636, 9.228], [6.5, 3.183, 1.8], [8.04, 3.409, 10.236], [8.171, 5.088, 1.274], [6.719, 3.096, 7.82], [3.133, 6.051, 10.423], [4.922, 9.088, 5.819], [9.067, 8.067, 2.892], [6.285, 9.226, 8.632], [3.124, 5.387, 6.135], [10.485, 4.039, 0.525], [1.704, 2.931, 2.261], [1.978, 2.35, 8.731], [1.119, 0.97, 4.006], [9.872, 7.81, 8.659], [8.011, 1.15, 8.876], [10.669, 3.244, 3.693], [6.657, 5.343, 3.297], [3.579, 1.155, 1.845], [4.809, 7.004, 7.715], [0.749, 8.367, 2.661], [8.01, 8.135, 6.631], [0.504, 3.829, 6.51], [6.516, 7.494, 1.891], [6.02, 0.726, 6.673], [4.254, 2.963, 7.17], [6.84, 8.913, 4.044], [1.671, 8.243, 10.321], [9.377, 3.209, 8.055], [1.922, 10.632, 9.086], [2.021, 8.487, 7.62], [10.141, 10.286, 1.723], [9.282, 10.147, 7.701], [0.951, 10.496, 6.159], [4.705, 7.221, 4.115], [8.94, 10.268, 10.369], [2.985, 3.341, 0.132], [8.27, 1.257, 1.23], [7.592, 9.781, 1.633], [0.603, 5.562, 8.936], [2.304, 3.195, 4.8], [3.935, 9.061, 9.269], [4.255, 4.687, 3.931], [2.17, 8.218, 5.144], [10.629, 0.987, 9.179], [6.093, 5.608, 5.766]], "Si": [[5.201, 8.056, 8.832], [2.524, 2.129, 1.074], [1.267, 1.118, 9.505], [2.22, 7.092, 0.426], [5.23, 8.826, 4.281], [2.306, 9.089, 9.115], [5.452, 5.716, 4.281], [5.513, 1.933, 7.551], [9.266, 0.149, 9.025], [8.767, 10.66, 0.989], [8.0, 2.764, 8.759], [1.197, 8.866, 6.228], [6.662, 4.801, 1.765], [9.408, 8.57, 7.303], [9.357, 2.68, 4.563], [4.777, 0.059, 2.067], [10.346, 9.114, 2.855], [9.96, 4.119, 6.87], [4.724, 5.681, 10.415], [7.237, 1.873, 2.334], [0.04, 0.218, 4.983], [10.118, 6.213, 8.776], [7.527, 8.471, 2.59], [2.792, 4.802, 4.652], [1.237, 2.538, 3.754], [9.029, 4.51, 0.019]]}}, "run_times": ["melt and quench on the learned potential PET-MAD-S 1.6 (with VASP's single points, to correct its pressure), 6 runs (98 to 100 atoms): 6,763 to 7,329 s each on 4 vCPUs (AMD EPYC).", "r²SCAN+rVV10 relaxation in VASP, 6 runs (98 to 100 atoms): 259 to 435 s each on 16 vCPUs (AMD EPYC).", "r²SCAN response to a field in VASP, 4 runs (98 to 100 atoms): 782 to 1,646 s each on 16 vCPUs (AMD EPYC, Intel Xeon).", "r²SCAN+rVV10 force constants in VASP, 4 runs (98 to 100 atoms): 398 to 797 s each on 16 vCPUs (AMD EPYC, Intel Xeon).", "r²SCAN+rVV10 elastic constants in VASP, 6 runs (98 to 100 atoms): 650 to 932 s each on 16 vCPUs (AMD EPYC, Intel Xeon).", "HSE06 levels in VASP, 4 runs (98 to 100 atoms): 99 to 180 s each on 16 vCPUs (AMD EPYC, Intel Xeon).", "r²SCAN optical spectrum in VASP, 4 runs (98 to 100 atoms): 360 to 503 s each on 16 vCPUs (AMD EPYC).", "r²SCAN response to a field in VASP (again, by damped steps, as the Born charges had missed their sum rule) (100 atoms): 1,748 s on 16 vCPUs (AMD EPYC)."]}